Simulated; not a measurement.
{"formula": "K2CdNiCl6", "space_group": "R-3m", "property": "magnetic ground state among collinear orders", "method": {"name": "r²SCAN+U+rVV10 (U = 2.4 eV on Ni)", "program": "dft", "known_error": "On oxides and halides with a U in our tests, it told rightly whether a magnet has a net moment or is an antiferromagnet in 158 of 184, missed measured ordered moments by 0.3 μB on average, and gave an order to 10 of 11 that really have none. Its competing phases and elements may have used any of our builds. Put on one zero, their energies agreed within 0.13 meV per atom in nine of ten, but about one magnetic run in fifty ended in another state."}, "notes": ["The moments are spins alone, and a site's is that within a sphere whose radius is about 0.4 of its atom's shortest bond.", "A label such as Ni1 counts that element's sites, in the structure's order.", "In our tests on five chlorides and bromides, the gap in r²SCAN with a U was up to 1.5 eV too narrow."], "caution": "Some of these results are doubtful; see the notes after them.", "values": {"magnetic_order": "antiferromagnetic", "kind_of_order_is_decided_in_this_method": true, "net_moment_μB_per_formula_unit": 0.0, "site_moments_μB": {"Ni1": [1.67, -1.67], "Ni2": [1.67, -1.67], "Cl1": [0.03, -0.03], "Cl2": [0.04, -0.04]}, "list_of_orders": [{"order": "the ground state's order (spins opposed in 2/3 of the Ni1–Ni1 pairs at 6.97 Å, 2/3 of the Ni2–Ni2 pairs at 6.97 Å and 1/3 of the Ni1–Ni2 pairs at 7.20 Å)", "energy_meV_per_magnetic_atom": -5.8}, {"order": "spins opposed in 2/3 of the Ni1–Ni1 pairs at 6.97 Å, 2/3 of the Ni2–Ni2 pairs at 6.97 Å and half of the Ni1–Ni2 pairs at 7.20 Å", "energy_meV_per_magnetic_atom": -5.7}, {"order": "spins opposed in 2/3 of the Ni1–Ni1 pairs at 6.97 Å, 2/3 of the Ni2–Ni2 pairs at 6.97 Å and 2/3 of the Ni1–Ni2 pairs at 7.20 Å", "energy_meV_per_magnetic_atom": -5.5}, {"order": "parallel spins", "energy_meV_per_magnetic_atom": 0}]}, "structure": {"cell": {"a": 6.974, "c": 35.843}, "sites": [["K", "6c", 0, 0, 0.1279], ["K", "6c", 0, 0, 0.2957], ["Cd", "6c", 0, 0, 0.414], ["Ni", "3a", 0, 0, 0], ["Ni", "3b", 0, 0, 0.5], ["Cl", "18h", 0.1606, 0.8394, 0.0389], ["Cl", "18h", 0.1644, 0.8356, 0.4608]], "relaxed_in": "r²SCAN+U+rVV10 (U = 2.4 eV on Ni)", "starting_structure": "a calculated one from the Alexandria database"}, "ground_state": {"method": "r²SCAN+U+rVV10", "program": "dft", "energy_above_hull_meV_per_atom": 50}, "notes_on_the_results": {"notes": ["By their coarse meshes of k-points, the list's energies can be several meV off.", "Spins are opposed in 2/3 of the Ni1–Ni1 pairs at 6.97 Å and in 2/3 of the Ni2–Ni2 pairs at 6.97 Å. The spins form alternating (012) layers, 5.7 Å apart. With its spins parallel, the net moment is 2.00 μB per formula unit, which counts the spin outside the spheres too.", "This is the lowest state found from eight collinear starts. The list's distances and energies, per Ni, are from rougher runs with fewer k-points, on the structure relaxed from parallel spins. With the full k-points, and relaxed only where that promised a gain, this state lies 5.7 meV per Ni below parallel spins. Relaxing this order promised next to no gain, so its structure is the one to which the parallel start relaxed. The list leaves out further states, from −4.5 up."]}}